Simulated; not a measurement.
{"material": "amorphous In₆₄Si₂₀Zn₁₆ oxide", "family": "amorphous oxide semiconductors", "design": {"base": "In", "second": "Si", "second_percent": 20, "third": "Zn", "third_percent": 16, "fourth": null, "fourth_percent": 0}, "nominal_atomic_percent": {"In": 25.4, "O": 60.32, "Si": 7.94, "Zn": 6.35}, "method": "One cell of this glass, which learned potentials quenched from the melt and DFT then relaxed. One cell's values scatter about the glass's. Springs kept the hot anions from pairing. So fast a quench leaves more disorder than a real glass has, and the composition may really crystallise or unmix. VASP then calculated the cells in r²SCAN+rVV10 at one k-point, without spin. A cell counts as relaxed if no force is over 0.15 eV/Å. A learned potential proposes how the ions follow a strain or a field, and directions in which it slides are pinned. That can leave one cell's modulus a fifth too high. The moduli are Voigt's averages, an upper bound. Neighbours are counted within 1.32 times the cation's usual distance to its three nearest anions, and their means are over the cations. The mean bond length averages each kind of bond's median. The formation energy is from the elements' crystals and molecules, whose runs had their own cutoff and k-meshes, with no correction. The electrons' responses are plain r²SCAN's. ε∞ is from our DFT code, by perturbation theory on a 3×3×3 mesh, with the cells as VASP had relaxed them. The ions' part of κ is VASP's, with Born charges from a finite field at one k-point. The spectrum is VASP's, of independent electrons on a 3×3×3 mesh, with the empty bands raised by HSE06's shift. Tauc's line is fitted where α is 30,000 to 200,000 per cm, and no gap is given where it ends well below the cells' lowest transitions. The index is at 633 nm, from our DFT code's ε∞, with that spectrum's dispersion.", "check_against_measurements": {"summary": "Against measurements on dense films and bulk glasses of oxides and oxynitrides, this method's mean error, and its root-mean-square error in a change, were: density 1% low and 5% (45 cases); Young's modulus 18% low and 21% (29 cases); index 1% high and 3% (34 cases); dielectric constant κ 3% low and 37% (76 cases); Tauc gap 13% low and 23% (31 cases, and 1 with no value). Over amorphous materials of all sorts, they were 1% high and 2% for 50 bond lengths, and 1% high and 13% for 53 coordination numbers. No formation energy or thermal conductivity was compared. Those cases had ε∞ from VASP's finite field at one k-point, so the index and κ with our DFT code's ε∞ haven't been compared with measurements.", "properties": {"density": {"bar": "met", "least_change_taken_as_resolved": "12%"}, "Young's modulus": {"bar": "missed, with an error in a change of 21% (23% among films), against a bar of 11% and 64% for predicting no change", "least_change_taken_as_resolved": "26%"}, "refractive index": {"bar": "missed, with an error in a change of 4.1% among films, against a bar of 3.5% and 19% for predicting no change", "least_change_taken_as_resolved": "7%"}, "dielectric constant κ": {"bar": "missed, with an error in a change of 37% (45% among films), against a bar of 15% and 90% for predicting no change", "least_change_taken_as_resolved": "57%"}, "mean bond length": {"bar": "missed, with an error in a change of 2.7% among films, against a bar of 2% and 22% for predicting no change", "least_change_taken_as_resolved": "4%"}, "mean coordination number": {"bar": "missed, with an error in a change of 13% (15% among films), against a bar of 10% and 69% for predicting no change", "least_change_taken_as_resolved": "17%"}}}, "atoms_in_the_cell": {"In": 26, "O": 61, "Si": 8, "Zn": 6}, "density_g_per_cm3": 5.795, "youngs_modulus_gpa": 86.213, "mean_coordination": 5.0, "mean_bond_length_angstrom": 2.054, "formation_energy_ev_per_atom": -2.027, "static_dielectric_constant": 13.145, "refractive_index": 2.013, "bulk_modulus_gpa": 90.622, "shear_modulus_gpa": 32.134, "electronic_dielectric_constant": 3.878, "hse06_gap_between_levels_at_gamma_ev": 2.649, "failures": [], "structure_from_the_learned_potential": {"cubic_cell_side_angstrom": 10.979, "positions_angstrom": {"In": [[2.191, 10.258, 10.437], [10.481, 5.128, 4.646], [7.684, 7.855, 6.056], [7.236, 9.687, 2.541], [9.793, 2.967, 8.764], [7.689, 7.216, 10.515], [10.14, 6.72, 7.712], [9.102, 9.894, 8.495], [2.63, 0.068, 7.102], [4.529, 1.906, 4.863], [0.17, 8.851, 5.094], [3.875, 9.295, 4.591], [4.734, 5.123, 8.725], [8.479, 1.221, 0.848], [6.171, 2.014, 8.201], [5.208, 9.273, 8.116], [5.169, 2.192, 1.628], [5.287, 6.832, 3.289], [7.63, 3.443, 3.344], [2.159, 7.769, 2.02], [2.604, 7.624, 7.442], [2.458, 1.007, 2.442], [3.113, 2.443, 9.839], [1.995, 3.701, 6.596], [1.365, 5.249, 9.802], [10.905, 10.006, 1.848]], "O": [[3.443, 2.704, 3.128], [7.838, 3.244, 8.247], [2.159, 8.969, 5.927], [9.438, 1.366, 5.557], [6.293, 0.106, 0.974], [9.705, 6.024, 2.69], [5.476, 0.23, 9.249], [6.355, 5.788, 9.935], [0.26, 6.33, 0.439], [3.408, 5.565, 10.42], [2.647, 4.114, 8.494], [9.274, 7.976, 9.422], [4.801, 6.835, 1.213], [0.405, 8.265, 3.01], [10.543, 4.879, 8.792], [7.165, 9.499, 7.3], [1.427, 3.346, 10.854], [3.1, 9.497, 8.524], [4.698, 10.225, 6.312], [6.079, 2.124, 3.487], [3.296, 5.811, 6.504], [5.68, 8.89, 3.487], [7.097, 5.629, 2.983], [3.33, 7.547, 3.685], [7.949, 0.03, 9.96], [7.813, 10.696, 4.344], [2.64, 5.529, 1.935], [10.441, 10.601, 3.88], [8.366, 7.773, 4.122], [2.049, 10.101, 1.675], [0.147, 2.713, 7.061], [4.958, 4.23, 1.172], [10.624, 3.988, 1.632], [4.495, 7.286, 8.492], [2.525, 8.181, 10.973], [7.839, 7.756, 1.604], [1.047, 7.112, 8.702], [0.562, 1.457, 1.672], [9.828, 0.819, 8.074], [5.618, 7.067, 5.603], [8.642, 4.254, 4.969], [2.094, 0.874, 9.059], [6.207, 1.684, 6.216], [5.626, 4.661, 6.827], [6.173, 8.925, 10.243], [8.896, 10.333, 1.537], [3.597, 1.316, 0.598], [9.712, 8.794, 6.732], [3.267, 2.05, 6.511], [0.741, 0.161, 6.255], [7.244, 2.873, 1.14], [8.209, 6.233, 7.163], [8.709, 5.434, 0.332], [9.962, 2.274, 10.749], [8.948, 1.755, 2.995], [0.099, 6.703, 5.787], [0.103, 9.842, 10.634], [1.306, 4.16, 4.703], [3.489, 0.235, 4.065], [4.6, 5.01, 4.347], [5.075, 3.148, 9.504]], "Si": [[4.787, 5.664, 5.83], [9.183, 0.614, 4.146], [0.224, 2.725, 0.758], [10.081, 5.446, 1.157], [3.947, 5.446, 0.975], [6.445, 10.558, 10.41], [8.236, 6.79, 2.863], [10.602, 1.204, 6.679]], "Zn": [[6.625, 10.842, 5.862], [7.656, 4.448, 6.71], [6.833, 4.363, 0.064], [0.211, 7.993, 10.307], [2.81, 4.481, 3.543], [4.306, 7.683, 10.441]]}}, "structure_relaxed_by_dft": {"cubic_cell_side_angstrom": 10.947, "positions_angstrom": {"In": [[2.227, 10.264, 10.428], [10.442, 5.082, 4.645], [7.653, 7.847, 6.048], [7.209, 9.663, 2.525], [9.755, 2.97, 8.745], [7.673, 7.189, 10.482], [10.108, 6.706, 7.707], [9.102, 9.887, 8.487], [2.634, 0.077, 7.066], [4.529, 1.928, 4.846], [0.153, 8.795, 5.063], [3.846, 9.266, 4.564], [4.717, 5.107, 8.708], [8.47, 1.226, 0.84], [6.144, 2.01, 8.169], [5.198, 9.243, 8.085], [5.144, 2.157, 1.597], [5.266, 6.804, 3.281], [7.591, 3.431, 3.322], [2.132, 7.723, 2.01], [2.591, 7.607, 7.414], [2.439, 0.982, 2.462], [3.108, 2.427, 9.802], [1.998, 3.71, 6.571], [1.363, 5.236, 9.782], [10.87, 9.976, 1.837]], "O": [[3.439, 2.682, 3.087], [7.794, 3.251, 8.271], [2.135, 8.946, 5.9], [9.403, 1.373, 5.539], [6.246, 0.115, 0.977], [9.67, 5.988, 2.696], [5.429, 0.235, 9.218], [6.335, 5.777, 9.897], [0.275, 6.327, 0.46], [3.395, 5.568, 10.387], [2.643, 4.104, 8.476], [9.259, 7.973, 9.413], [4.797, 6.809, 1.214], [0.367, 8.211, 2.994], [10.5, 4.878, 8.796], [7.163, 9.487, 7.297], [1.454, 3.338, 10.846], [3.096, 9.476, 8.5], [4.698, 10.189, 6.281], [6.066, 2.079, 3.457], [3.27, 5.783, 6.47], [5.643, 8.871, 3.464], [7.072, 5.614, 2.994], [3.307, 7.501, 3.678], [7.908, 0.064, 9.922], [7.801, 10.653, 4.327], [2.622, 5.508, 1.924], [10.427, 10.576, 3.863], [8.356, 7.763, 4.122], [2.051, 10.038, 1.715], [0.133, 2.757, 7.022], [4.934, 4.193, 1.149], [10.607, 3.973, 1.643], [4.491, 7.26, 8.446], [2.518, 8.172, 10.934], [7.819, 7.736, 1.599], [1.048, 7.092, 8.679], [0.558, 1.433, 1.67], [9.801, 0.844, 8.052], [5.599, 7.034, 5.58], [8.598, 4.228, 4.957], [2.069, 0.881, 9.012], [6.209, 1.699, 6.189], [5.602, 4.625, 6.816], [6.151, 8.902, 10.219], [8.866, 10.297, 1.514], [3.557, 1.239, 0.575], [9.708, 8.772, 6.725], [3.286, 2.069, 6.504], [0.756, 0.204, 6.223], [7.223, 2.862, 1.121], [8.178, 6.222, 7.153], [8.692, 5.406, 0.326], [9.95, 2.276, 10.717], [8.93, 1.76, 2.976], [0.103, 6.652, 5.783], [0.127, 9.857, 10.589], [1.294, 4.111, 4.668], [3.437, 0.252, 4.117], [4.596, 4.951, 4.338], [5.074, 3.132, 9.503]], "Si": [[4.769, 5.627, 5.814], [9.164, 0.619, 4.129], [0.238, 2.714, 0.765], [10.061, 5.429, 1.163], [3.936, 5.422, 0.969], [6.407, 10.54, 10.378], [8.214, 6.774, 2.863], [10.575, 1.236, 6.653]], "Zn": [[6.612, 10.819, 5.837], [7.634, 4.431, 6.701], [6.821, 4.322, 0.014], [0.249, 7.999, 10.279], [2.799, 4.451, 3.522], [4.303, 7.67, 10.406]]}}, "run_times": ["r²SCAN response to a field in our DFT code, 4 runs (101 to 103 atoms): 25 to 34 s each on one H100."]}